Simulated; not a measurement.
{"formula": "MgWO4", "space_group": "P2/c", "property": "the optical frequencies, with the atoms that move in each", "method": {"name": "lattice dynamics at Γ, starting from the crystal as relaxed in PBEsol", "program": "our DFT code", "run_in": "PBEsol", "as_run": ["Our DFT code calculated the vibrations at Γ by perturbation theory in PBEsol, for the relaxed crystal."], "in_general": "The harmonic frequencies at the zone centre of the primitive cell are calculated in the ground state's own method and magnetic order, for a metal or an insulator. They leave out the longitudinal shift, anharmonicity and the rest of the zone, so they can't show that a crystal is stable. Against 15 or more crystals' measurements, r²SCAN's and HSE06's highest frequency was typically 2 or 3% off, more if soft. Our DFT code gives the force constants, or VASP the forces on displaced atoms, from which our own scripts take them. The scripts impose the crystal's symmetry and the acoustic sum rule, and find the modes."}, "notes": ["Our DFT code calculated the vibrations at Γ by perturbation theory in PBEsol, for the relaxed crystal."], "values": {"lowest_optical_vibration_at_Γ_in_cm⁻¹": 97, "highest_vibration_at_Γ_without_the_longitudinal_shift_in_cm⁻¹": 902}, "structure": {"cell": {"a": 4.692, "b": 5.684, "c": 4.921, "beta": 90.56}, "sites": [["Mg", "2e", 0, 0.1716, 0.25], ["W", "2f", 0.5, 0.6815, 0.25], ["O", "4g", 0.2424, 0.1228, 0.6004], ["O", "4g", 0.2845, 0.3934, 0.0642]], "relaxed_in": "PBEsol", "starting_structure": "a measured one from the Crystallography Open Database"}, "notes_on_the_results": {"notes": ["Optical vibrations at Γ in cm⁻¹, each with the element that has the largest share of its kinetic energy: 97 (90% W), 148 (79% W), 179 (53% O), 185 (72% O), 210 (50% O), 239 (75% O), 258 (79% Mg), 261 (83% Mg), 267 (83% O), 276 (53% O), 288 (55% O), 296 (70% Mg), 303 (95% O), 326 (95% O), 334 (88% O), 346 (93% O), 347 (68% Mg), 355 (62% Mg), 386 (66% O), 406 (96% O), 430 (97% O), 458 (94% O), 497 (96% O), 506 (98% O), 542 (99% O), 561 (89% O), 666 (96% O), 673 (95% O), 705 (97% O), 774 (89% O), 800 (92% O), 856 (99% O), 902 (96% O). In a polar crystal these are the transverse frequencies.", "Each element's frequency in cm⁻¹, if one of its atoms moved in every primitive cell, all in step, with the other atoms held, as a root mean square over sites and directions: Mg 297, W 253 and O 517. The root mean square of all the frequencies at Γ, with the three acoustic ones as zero, is 451 cm⁻¹."]}, "run_times": {"this_calculation": ["Our DFT code, PBEsol DFPT Γ-point phonons with their ground state (12 atoms, 72 k-points): 27 s on 16 vCPUs (Intel Xeon)."]}}